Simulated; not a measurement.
{"material": "amorphous SiO₂/largely crystalline HfO₂ with an oxide layer of 75% Sc and 25% Ta", "family": "dipole layers between amorphous silica and largely crystalline hafnia", "design": {"dopant": "Ta", "codopant": "Sc", "share": 75}, "added_cations_1e14_per_cm2": {"Sc": 5.44, "Ta": 1.81}, "method": "Learned potentials made this structure. NEP89 quenched the two films, and PET-MAD relaxed them, and then, with every mass set to 25 u, melted the middle of the stack at 5000 K, held it at 3200 K for 4.5 ps, cooled it to 1400 K in 9 ps and then to 100 K, and relaxed it. r²SCAN at 500 eV (PAW, Γ point, dipole correction) then relaxed it for up to 12 steps, towards 0.12 eV/Å. Atoms tagged 0 stayed where the potentials put them, and those tagged 2 moved as one body. The undoped stacks' and crystalline oxides' values were calculated beforehand in the DFT code, with the same PAW files. A threshold shift is the vacuum step of a blank, which is the same stack with a layer of HfO₂, less this stack's.", "check_against_measurements": "This method missed its check: for six elements, differences between mean shifts were 0.32 V off, where 0.25 was allowed and predicting no change gives 0.44. That supports a large change's direction, and not its size. The other quantities are unchecked. Measured with Sc alone, in other stacks: −0.05 V for a whole film of its oxide, with fixed charge taken out (Adachi et al., ECS Transactions 11(4), 157, 2007).", "limits": "There is no silicon channel, gate metal or fixed charge, and the layer was put at the interface by hand. The potentials have no explicit long-range electrostatics. PET-MAD's energies favour large dipoles more than r²SCAN's do, so it probably exaggerates differences between layers. The slab's free faces can set its gap. The melt's height is fixed by an assumed volume for each oxide, which the added thickness mostly repeats.", "note": "This is one small glass. Its step scatters from glass to glass by 0.6 to 1.2 V, depending on the layer, so only the mean of many is a prediction. A state's shares are as the DFT code divides it among the atoms, and another division would give other shares.", "zero_of_the_shifts": "The blank only adds HfO₂ to HfO₂, which should shift nothing, yet its vacuum step lies 0.26 ± 0.05 V from that of the stack with no layer, for an unknown cause. So the zero of these shifts is unsure by about that much, and those from the blank were mostly more negative than the measured ones. This layer's mean shift is negative from the blank and positive from the stack with no layer, so the calculation doesn't show which way it moves a threshold.", "threshold_shift_of_all_cells_V": {"mean": -0.131, "standard_error": 0.081, "cells": 126, "mean_from_the_stack_with_no_layer": 0.129}, "r2SCAN": {"vacuum_step_hafnia_less_silica_eV": -2.834, "slab_gap_eV": 3.303, "highest_filled_state_shares": {"O": 0.94, "Si": 0.03, "Hf": 0.0, "Sc": 0.03, "Ta": 0.0}, "lowest_empty_state_shares": {"O": 0.39, "Si": 0.0, "Hf": 0.56, "Sc": 0.04, "Ta": 0.01}, "threshold_shift_V": 1.868, "largest_force_left_eV_per_angstrom": 0.09, "dopants": {"Sc": {"effective_coordination_number": 4.83, "oxygen_bond_angstrom": 2.05, "share_of_its_oxygens_on_Si": 0.33, "share_of_its_oxygens_on_Hf": 0.71}, "Ta": {"effective_coordination_number": 4.26, "oxygen_bond_angstrom": 1.902, "share_of_its_oxygens_on_Si": 0.1, "share_of_its_oxygens_on_Hf": 0.7}}, "Si_O_Si_bridges": 42, "oxygens_on_one_Si": 12, "O_O_bonds": 0}, "HSE06_on_that_structure": {"vacuum_step_hafnia_less_silica_eV": -3.041, "slab_gap_eV": 4.318}, "structure_from_the_learned_potentials": {"cell_angstrom": [10.5, 10.5, 29.0], "elements": "O Si Si Si O O O Si O O O O O O O Si O O Si Si O O Si O O Si O O Si O Si O Si O Si O O O Si O O O O O Si Si O O O Si O O O O Si O O Si O O O O O Si O Si O Si Si Si O O O O Hf O O O Hf Hf O Hf O Hf Hf O O Hf O O O O Hf O O O O Hf Hf O O O Hf O O Hf O O O O Hf O Hf Hf O O Hf Hf Hf O O O O O O O O O Hf O O Hf Hf Hf Hf O O O O Hf O O O O Sc Sc O Sc O O O O O O O Sc Ta O Ta Sc O O O Sc O O", "tags": "0001010110010101001110110111000101111000000100001001010101111010110001011212121111122222121211121222222211212221121212112122121111212212112221111111111111111111111111", "positions_angstrom": [[7.743, 0.365, 5.545], [9.655, 6.299, 8.164], [7.18, 1.645, 6.42], [7.107, 4.858, 12.554], [1.966, 5.513, 5.748], [2.777, 3.852, 9.724], [10.245, 7.582, 7.379], [1.752, 9.096, 10.205], [2.92, 9.251, 11.314], [6.762, 8.245, 5.351], [7.498, 1.3, 7.998], [0.52, 10.118, 10.532], [8.402, 5.485, 7.514], [1.114, 7.63, 10.248], [0.429, 5.288, 8.086], [4.532, 3.457, 13.404], [3.124, 0.401, 6.772], [3.268, 7.054, 7.51], [9.833, 2.072, 14.815], [2.679, 3.042, 11.131], [6.136, 5.562, 11.47], [9.973, 4.476, 5.794], [4.849, 6.496, 11.219], [5.183, 7.976, 11.798], [5.882, 6.712, 7.338], [10.186, 7.156, 10.87], [7.316, 9.864, 12.886], [7.195, 9.982, 10.091], [1.796, 0.036, 7.642], [5.55, 1.588, 6.221], [4.544, 6.226, 8.096], [0.301, 5.513, 14.382], [3.195, 3.532, 8.188], [9.234, 6.687, 9.647], [8.757, 2.437, 11.788], [3.999, 9.236, 13.791], [9.256, 2.119, 13.305], [1.057, 1.199, 8.536], [6.973, 10.341, 8.547], [4.412, 6.795, 5.212], [4.245, 4.676, 7.714], [9.366, 8.758, 5.36], [4.045, 2.17, 8.297], [3.471, 5.99, 11.865], [7.913, 9.271, 5.94], [8.308, 4.665, 6.116], [7.144, 5.593, 5.313], [2.264, 9.379, 8.687], [2.105, 1.568, 10.842], [2.872, 6.86, 5.932], [5.365, 10.351, 8.189], [4.673, 6.58, 9.63], [7.734, 9.245, 7.589], [1.464, 10.043, 15.051], [6.051, 6.814, 5.726], [9.915, 2.047, 10.678], [7.751, 3.126, 6.09], [6.795, 0.097, 11.555], [7.408, 1.586, 11.511], [5.164, 0.086, 11.716], [9.405, 8.106, 11.877], [1.903, 3.441, 7.176], [7.852, 5.892, 13.509], [0.908, 4.65, 6.653], [0.097, 5.924, 11.851], [4.302, 9.282, 12.138], [0.64, 10.018, 6.671], [0.274, 8.526, 6.18], [4.538, 0.976, 7.339], [0.692, 1.177, 10.144], [1.712, 7.989, 5.542], [4.388, 2.26, 14.542], [9.11, 4.036, 19.257], [2.306, 5.847, 21.967], [10.196, 2.415, 19.668], [10.279, 2.352, 21.76], [6.186, 9.185, 18.193], [2.306, 9.348, 21.97], [5.231, 2.47, 19.683], [2.079, 7.518, 18.0], [6.237, 2.081, 17.929], [9.924, 5.791, 19.679], [6.318, 6.271, 18.058], [3.772, 9.346, 23.367], [6.436, 0.603, 22.266], [7.552, 2.355, 21.968], [5.024, 5.853, 21.783], [6.436, 7.601, 22.266], [3.849, 3.851, 19.562], [5.067, 0.6, 23.74], [0.888, 7.723, 19.912], [7.882, 4.103, 23.784], [10.372, 9.461, 16.117], [3.373, 2.522, 17.262], [3.82, 0.081, 16.744], [7.549, 9.353, 21.971], [4.113, 2.973, 11.916], [3.772, 2.346, 23.368], [9.029, 2.352, 23.348], [10.321, 7.602, 23.715], [7.881, 0.604, 23.783], [10.277, 5.851, 21.76], [3.771, 5.847, 23.365], [5.024, 9.352, 21.784], [0.941, 0.487, 20.126], [2.257, 4.168, 18.406], [2.624, 7.596, 23.784], [6.342, 0.512, 20.043], [2.624, 4.097, 23.783], [5.067, 7.598, 23.741], [1.192, 0.597, 22.248], [3.26, 8.966, 18.795], [1.823, 5.497, 12.841], [1.192, 4.096, 22.246], [8.988, 0.798, 19.256], [2.624, 0.596, 23.788], [2.472, 0.67, 18.245], [9.029, 5.85, 23.348], [10.318, 4.998, 16.153], [8.784, 7.455, 19.319], [10.322, 4.098, 23.716], [3.829, 0.863, 19.63], [10.32, 0.601, 23.716], [5.067, 4.1, 23.742], [3.271, 6.039, 18.535], [5.025, 2.353, 21.785], [0.92, 9.684, 17.946], [1.746, 4.422, 16.44], [10.159, 9.4, 19.545], [5.73, 7.613, 20.232], [2.307, 2.345, 21.97], [4.912, 9.384, 19.776], [1.191, 7.598, 22.246], [9.028, 9.351, 23.348], [7.345, 0.385, 18.133], [7.551, 5.852, 21.969], [9.267, 0.632, 15.456], [1.032, 4.136, 20.135], [7.882, 7.601, 23.782], [6.436, 4.102, 22.266], [10.277, 9.351, 21.76], [8.849, 6.256, 16.781], [6.301, 4.099, 20.186], [1.103, 2.291, 18.264], [5.02, 1.63, 16.304], [7.729, 9.719, 14.708], [1.592, 3.71, 12.087], [5.131, 9.03, 16.42], [6.068, 3.938, 13.456], [6.855, 8.118, 15.907], [6.505, 0.224, 16.099], [8.807, 9.328, 17.627], [9.366, 3.3, 15.79], [3.344, 4.428, 14.044], [0.933, 2.102, 14.816], [2.521, 3.005, 15.316], [2.48, 8.518, 14.79], [9.297, 8.481, 14.809], [7.64, 7.404, 17.551], [9.477, 6.93, 13.448], [0.66, 5.781, 18.118], [1.726, 7.519, 13.499], [1.051, 7.73, 16.22], [5.1, 5.717, 19.63], [3.543, 7.8, 16.259], [8.223, 3.962, 11.75]]}, "structure_after_r2SCAN": {"cell_angstrom": [10.5, 10.5, 29.0], "elements": "O Si Si Si O O O Si O O O O O O O Si O O Si Si O O Si O O Si O O Si O Si O Si O Si O O O Si O O O O O Si Si O O O Si O O O O Si O O Si O O O O O Si O Si O Si Si Si O O O O Hf O O O Hf Hf O Hf O Hf Hf O O Hf O O O O Hf O O O O Hf Hf O O O Hf O O Hf O O O O Hf O Hf Hf O O Hf Hf Hf O O O O O O O O O Hf O O Hf Hf Hf Hf O O O O Hf O O O O Sc Sc O Sc O O O O O O O Sc Ta O Ta Sc O O O Sc O O", "tags": "0001010110010101001110110111000101111000000100001001010101111010110001011212121111122222121211121222222211212221121212112122121111212212112221111111111111111111111111", "positions_angstrom": [[7.743, 0.365, 5.545], [9.655, 6.299, 8.164], [7.18, 1.645, 6.42], [7.204, 4.845, 12.538], [1.966, 5.513, 5.748], [2.795, 3.846, 9.733], [10.245, 7.582, 7.379], [1.818, 9.08, 10.216], [3.011, 9.222, 11.313], [6.762, 8.245, 5.351], [7.498, 1.3, 7.998], [0.595, 10.099, 10.578], [8.402, 5.485, 7.514], [1.202, 7.605, 10.267], [0.429, 5.288, 8.086], [4.648, 3.394, 13.371], [3.124, 0.401, 6.772], [3.268, 7.054, 7.51], [9.987, 2.052, 14.839], [2.752, 3.002, 11.118], [6.248, 5.541, 11.436], [9.973, 4.476, 5.794], [4.944, 6.456, 11.204], [5.264, 7.93, 11.81], [5.882, 6.712, 7.338], [10.277, 7.12, 10.873], [7.43, 9.789, 12.873], [7.241, 9.98, 10.087], [1.796, 0.036, 7.642], [5.55, 1.588, 6.221], [4.544, 6.226, 8.096], [0.444, 5.479, 14.408], [3.195, 3.532, 8.188], [9.295, 6.664, 9.675], [8.844, 2.403, 11.832], [4.144, 9.216, 13.793], [9.328, 2.081, 13.363], [1.057, 1.199, 8.536], [6.973, 10.341, 8.547], [4.412, 6.795, 5.212], [4.245, 4.676, 7.714], [9.366, 8.758, 5.36], [4.045, 2.17, 8.297], [3.592, 5.914, 11.883], [7.913, 9.271, 5.94], [8.308, 4.665, 6.116], [7.144, 5.593, 5.313], [2.264, 9.379, 8.687], [2.189, 1.528, 10.822], [2.872, 6.86, 5.932], [5.365, 10.351, 8.189], [4.697, 6.573, 9.632], [7.734, 9.245, 7.589], [1.681, 10.007, 15.08], [6.051, 6.814, 5.726], [9.997, 2.018, 10.732], [7.751, 3.126, 6.09], [6.887, 0.059, 11.568], [7.496, 1.549, 11.578], [5.26, 0.056, 11.741], [9.523, 8.063, 11.912], [1.903, 3.441, 7.176], [7.939, 5.87, 13.514], [0.908, 4.65, 6.653], [0.208, 5.896, 11.866], [4.398, 9.248, 12.13], [0.64, 10.018, 6.671], [0.274, 8.526, 6.18], [4.538, 0.976, 7.339], [0.756, 1.152, 10.154], [1.712, 7.989, 5.542], [4.561, 2.189, 14.513], [9.397, 4.021, 19.277], [2.568, 5.823, 21.98], [10.46, 2.389, 19.679], [10.541, 2.327, 21.774], [6.423, 9.16, 18.184], [2.569, 9.323, 21.983], [5.526, 2.438, 19.688], [2.334, 7.492, 18.017], [6.482, 2.035, 17.922], [10.201, 5.78, 19.688], [6.555, 6.24, 18.054], [4.034, 9.322, 23.381], [6.699, 0.579, 22.279], [7.814, 2.33, 21.982], [5.286, 5.828, 21.797], [6.699, 7.577, 22.279], [4.151, 3.806, 19.495], [5.329, 0.576, 23.754], [1.134, 7.692, 19.936], [8.145, 4.079, 23.798], [10.586, 9.434, 16.127], [3.603, 2.464, 17.231], [4.106, 0.042, 16.781], [7.811, 9.328, 21.984], [4.199, 2.926, 11.891], [4.034, 2.321, 23.381], [9.291, 2.327, 23.362], [10.583, 7.577, 23.728], [8.143, 0.58, 23.796], [10.54, 5.826, 21.774], [4.033, 5.822, 23.379], [5.286, 9.327, 21.798], [1.195, 0.466, 20.158], [2.521, 4.137, 18.399], [2.886, 7.571, 23.797], [6.624, 0.477, 20.054], [2.886, 4.072, 23.797], [5.33, 7.573, 23.754], [1.454, 0.572, 22.262], [3.492, 8.946, 18.85], [1.936, 5.438, 12.836], [1.454, 4.072, 22.259], [9.251, 0.786, 19.237], [2.886, 0.572, 23.802], [2.75, 0.637, 18.254], [9.291, 5.826, 23.361], [10.543, 4.947, 16.182], [9.032, 7.414, 19.338], [10.585, 4.074, 23.73], [4.108, 0.846, 19.639], [10.582, 0.577, 23.729], [5.33, 4.076, 23.755], [3.525, 6.018, 18.572], [5.287, 2.329, 21.798], [1.159, 9.68, 17.963], [1.965, 4.357, 16.444], [10.417, 9.391, 19.552], [6.004, 7.595, 20.248], [2.569, 2.321, 21.983], [5.174, 9.361, 19.781], [1.454, 7.573, 22.259], [9.29, 9.326, 23.362], [7.596, 0.348, 18.112], [7.813, 5.827, 21.982], [9.473, 0.61, 15.52], [1.32, 4.108, 20.151], [8.144, 7.577, 23.796], [6.699, 4.078, 22.28], [10.539, 9.327, 21.774], [9.095, 6.217, 16.821], [6.571, 4.074, 20.207], [1.37, 2.26, 18.292], [5.268, 1.611, 16.277], [7.954, 9.712, 14.67], [1.683, 3.652, 12.112], [5.38, 8.984, 16.391], [6.166, 3.914, 13.427], [7.12, 8.09, 15.924], [6.737, 0.19, 16.084], [9.042, 9.276, 17.663], [9.542, 3.267, 15.842], [3.463, 4.344, 14.042], [1.084, 2.082, 14.787], [2.705, 2.914, 15.317], [2.669, 8.463, 14.812], [9.517, 8.472, 14.816], [7.888, 7.377, 17.565], [9.593, 6.878, 13.462], [0.931, 5.754, 18.127], [1.905, 7.457, 13.542], [1.262, 7.702, 16.266], [5.364, 5.692, 19.623], [3.77, 7.781, 16.286], [8.326, 3.93, 11.78]]}, "run_times": ["melt and quench of 2 cells with the learned potential PET-MAD, 64 runs (166 atoms): 2,144 to 5,477 s each on 4 vCPUs (AMD EPYC, Intel Xeon).", "r²SCAN relaxation, 127 runs (166 atoms): 121 to 1,001 s each on 16 vCPUs (AMD EPYC, Intel Xeon).", "HSE06 single point, 4 runs (166 atoms): 422 to 528 s each on 16 vCPUs (AMD EPYC)."]}